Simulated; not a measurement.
{"formula": "WO3", "space_group": "P2_1/c", "property": "a calculation that gave no result", "of": {"calculation": "a search for hops in a learned potential", "settings": {"ion": "O", "by": "interstitial"}}, "method": {"name": "a search for hops in a learned potential, for the crystal as relaxed in r²SCAN", "program": "UPET 0.3.1, and the DFT code"}, "notes": ["The remaining notes are on the crystal's structure and ground state.", "The gap in r²SCAN is typically 20 to 30% too narrow, by our tests."], "structure": {"cell": {"a": 5.285, "b": 5.193, "c": 7.741, "beta": 91.37}, "sites": [["W", "4e", 0.2458, 0.2351, 0.2139], ["O", "4e", 0.0394, 0.5371, 0.2827], ["O", "4e", 0.2482, 0.1848, 0.4941], ["O", "4e", 0.4688, 0.5314, 0.7173]], "relaxed_in": "r²SCAN", "starting_structure": "a calculated one from the Materials Project"}, "ground_state": {"method": "r²SCAN", "program": "dft", "energy_above_hull_meV_per_atom": 0, "magnetic_order": "none"}, "notes_on_the_results": {"notes": ["No barrier is given for interstitial O, since the search in the learned potential failed to reach the saddle of a hop that may decide the barrier, and a second search, in PET-OMat, gave no sound path either. So DFT had no sound path to calculate. The search ran in the learned potential PET-MAD, in a supercell of 64 atoms that repeats every 10.4 Å, with the crystal's lattice held. The interstitial and its saddles were then relaxed again in a cell of 320 atoms (15.5 Å), whose energies are given. The potential has no notion of charge. The interstitial can rest in several forms. Form A is at (0.19, 0.52, 0.05), with 1 W at 1.89 Å and 1 O at 1.45 Å. Form B, which is 0.10 eV higher, is at (0.33, 0.48, 0.05), with 1 W at 1.89 Å and 1 O at 1.44 Å. Form C, which is 0.24 eV higher, is a pair of O atoms 2.31 Å apart that share one O1 site. Form D, which is 0.11 eV higher, is at (0.06, 0.66, 0.41), with 1 W at 1.92 Å and 1 O at 1.44 Å. Energies are counted from the interstitial's lowest form. The interstitial's lowest hops are one from form B to form C, in which 3 atoms move together, by 1.48, 1.07 and 0.82 Å, with its saddle at 0.36 eV; one from form D to form C, of 0.82 Å, at 1.29 eV in the smaller cell. A saddle that is given only for the smaller cell couldn't be followed into the larger. Of 40 candidate hops, 4 were followed to a saddle, and 2 of those proved to be several hops in a row. Halfway along, and roughly relaxed by the potential in the smaller cell, one hop whose saddle wasn't reached lies at 0.46 eV. The search broke down there, so that is no result. Every barrier, place, length and energy here, but the perfect crystal's, comes from structures that the learned potential relaxed and DFT didn't. Fixed settings of the search for hops, unless a run says otherwise: BFGS relaxes the defect's forms to 0.015 eV/Å or for 150 steps, whichever comes first. A band starts with 5 to 9 images between its ends, and has springs of 1 eV/Å² and the improved tangent. FIRE moves it to 0.3 eV/Å or for 25 steps, and then, with its top image climbing and looser limits for the others, to 0.04 eV/Å or for 80 steps. A band that passes a resting place is split there. A top image that hasn't settled is then moved on its own, by BFGS. A hop is given up if its ends relax to other places, if over 0.12 eV/Å is left on its top image, or if an atom jumps over 2.2 Å between images. In a larger cell BFGS relaxes each form and saddle to 0.01 eV/Å or for 110 steps, with a saddle kept from moving along its band. Any band still running 120 minutes into the search is stopped, and so is any relaxation at 180 minutes. Within one search, any second potential only recalculates the energies, with no atom moved, and its figures aren't given here."]}, "run_times": {"this_calculation": ["The learned potential PET-MAD, relaxations and nudged elastic bands for an interstitial's hops (65 atoms, at least 4 paths, minima and saddles relaxed again with 321 atoms): 48 min on 16 vCPUs (AMD EPYC).", "The learned potential PET-OMat, relaxations and nudged elastic bands for an interstitial's hops (65 atoms, at least 6 paths, minima and saddles relaxed again with 321 atoms): 53 min on 16 vCPUs (Intel Xeon).", "Together these used 27 vCPU-hours."]}}